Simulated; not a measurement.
{"formula": "ThN", "space_group": "Fm-3m", "property": "relaxed structure and ground state", "method": {"name": "MS2", "program": "VASP 6.6.1", "in_general": "The crystal is relaxed with density functional theory in VASP, a plane-wave PAW code, using MS2, a meta-GGA functional, with spin. DFT starts from a learned potential's guess (PET-MAD or PET-OMat) where that lies near the starting structure, and from the starting structure too where the guess goes far. A few collinear magnetic orders are tried wherever a moment survives, and the relaxation keeps the starting symmetry unless such an order lowers it. All this is at 0 K, for perfectly ordered crystals, without zero-point energy, spin–orbit coupling, a Hubbard U or long-range dispersion forces. VASP gives the energies, forces and stresses, and our own optimiser moves the atoms and the cell, with the stress corrected for the finite cutoff. In our tests, runs on one structure settled in states up to 0.17 eV per atom apart, and volumes were up to 8% too small."}, "notes": ["Thorium has no stable isotope, so this crystal is radioactive."], "structure": {"cell": {"a": 5.13}, "sites": [["Th", "4a", 0, 0, 0], ["N", "4b", 0.5, 0.5, 0.5]], "relaxed_in": "MS2", "starting_structure": "a measured one from the Crystallography Open Database", "before_relaxation": {"space_group": "Fm-3m", "cell": {"a": 5.15}, "sites": [["Th", "4a", 0, 0, 0], ["N", "4b", 0.5, 0.5, 0.5]]}}, "values": {"volume_Å3_per_atom": 16.88, "density_g_per_cm3": 12.1, "formation_energy_eV_per_atom": -1.585, "band_gap_eV": 0.0, "magnetic_order": "none"}, "measured": ["Measured at an unlisted temperature: a = 5.150 Å (Holleck and Smailos, Journal of Nuclear Materials 91, 237, 1980; COD 1538279). The relaxed volume is 1.2% smaller."], "notes_on_the_results": {"notes": ["Relaxed ThN: space group Fm-3m, 2 atoms in the primitive cell, 16.88 Å³ per atom, 12.10 g/cm³", "Neighbours: Th has 6 N at 2.57 Å and 12 Th at 3.63 Å [ThN₆ octahedron]. N has 6 Th at 2.57 Å.", "Formation energy: −1.585 eV per atom, from fcc Th (space group Fm-3m) and N₂ molecules.", "Magnetism: no moments. No lower state came from starting with parallel spins. The first, coarse run had moments, which died in the relaxation.", "Band gap (MS2): none, so it is a metal. The density of states at the Fermi level, averaged over about 0.1 eV, is 0.49 per eV per atom."]}, "run_times": {"this_calculation": ["VASP, MS2 single point, 3 runs (2 atoms, light settings): from 18 s (5×5×5 k-mesh, spin-polarised) to 37 s (11×11×11 k-mesh, spin-polarised) on 4 vCPUs (AMD EPYC), summing to 74 s.", "The learned potential PET-OMat, finite-difference Hessian to precondition DFT's relaxation, 3 runs (2 atoms): 9 to 10 s each on 4 vCPUs (Intel Xeon), summing to 29 s.", "VASP, MS2 relaxation, 3 runs (2 atoms, 3 steps): from 87 s to 1.7 min (both of those: 11×11×11 k-mesh, spin-polarised) on 4 vCPUs, summing to 4.7 min.", "VASP, MS2 single point with band energies (2 atoms, 11×11×11 k-mesh, bands at 132 k-points): 57 s on 4 vCPUs (AMD EPYC).", "Together these used 29 vCPU-minutes."]}}